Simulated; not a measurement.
{"formula": "Na2CaNpSe4", "space_group": "P2/m", "property": "Bader charges", "method": {"name": "r²SCAN+rVV10, with Bader's analysis of the density", "program": "our DFT code", "known_error": "In our tests on over 100 crystals, our DFT code's and VASP's mean charges of an element differed by 0.01 e in the median, and by about 0.3 e at most, in perchlorates, where our DFT code's match a calculation with all the electrons."}, "notes": ["A Bader charge is not an oxidation state: in a salt it's usually smaller, and in an alloy it also counts how the atoms share the space.", "Our own script averages the atoms' charges, and gives any maximum of the density on a bond between two like atoms of a non-metal or metalloid to those atoms.", "The values leave out spin–orbit coupling.", "The remaining notes are on the crystal's structure and ground state.", "A partly filled 5f shell has several states in r²SCAN, and a calculation can end in one that is up to 0.1 eV per atom above the lowest, with another gap and another ranking of the magnetic orders.", "The ground state's moments on neptunium are the spins alone, without the orbital moments that spin–orbit coupling brings. The real moments on neptunium, and their order, may be quite different, or they may vanish.", "r²SCAN puts the filled 5f levels of neptunium too high and the empty ones too low, so the real gap may be much wider than r²SCAN's.", "With spin–orbit coupling a gap in r²SCAN+rVV10 is usually too narrow, so it needn't be nearer the real one than the gap without.", "r²SCAN+rVV10 can choose the wrong magnetic order, or give one to a crystal that really has none."], "caution": "The crystal's structure or ground state is in some doubt; see the notes after the results.", "structure": {"cell": {"a": 7.198, "b": 4.186, "c": 7.221, "beta": 109.05}, "sites": [["Na", "1a", 0, 0, 0], ["Na", "1e", 0.5, 0.5, 0], ["Ca", "1f", 0, 0.5, 0.5], ["Np", "1g", 0.5, 0, 0.5], ["Se", "2m", 0.2576, 0, 0.7327], ["Se", "2n", 0.264, 0.5, 0.2661]], "relaxed_in": "r²SCAN+rVV10", "starting_structure": "a calculated one from the Alexandria database"}, "values": {"mean_charges_e": {"Na": 0.86, "Ca": 1.49, "Np": 1.92, "Se": -1.28}, "mean_basin_volumes_Å3": {"Na": 9.6, "Ca": 13.6, "Np": 20.3, "Se": 38.1}}, "ground_state": {"method": "r²SCAN+rVV10", "program": "our DFT code", "energy_above_hull_meV_per_atom": null, "magnetic_order": "antiferromagnetic", "kind_of_order_is_decided_in_this_method": false}, "notes_on_the_results": {"notes": ["The remaining notes are on the crystal's structure and ground state.", "The magnetic order is undecided, since the states that were compared may fill their orbitals differently.", "Two rougher runs on one structure, from the same starting spins, ended 23 meV per atom apart, probably in different states of the electrons, so the differences between the crystal's magnetic orders are in doubt."]}, "run_times": {"this_property": ["Our DFT code, r²SCAN+rVV10 single point with Bader charges (16 atoms, 96 k-points, spin-polarised): 5.3 min on 16 vCPUs (Intel Xeon)."]}}